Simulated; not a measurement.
{"formula": "YAu4ZnAl2", "space_group": "R-3m", "property": "orbital make-up of the electronic states", "method": {"name": "r²SCAN, with Löwdin's projections of the states", "program": "our DFT code", "known_error": "In our tests on 61 crystals, our DFT code and VASP agreed within 0.05 eV on a centre and 1 point on a share nine times in ten, but another choice of orbitals often changes a share by 10 to 60% of itself, and typically moves a centre by 0.1 eV, or by 0.3 for an early metal's d and 0.7 for a metal's p."}, "notes": ["Our DFT code projects the states on free atoms' orbitals, made orthogonal by Löwdin's method, and our own script averages over energy, so counts and shares are approximate.", "A shell's centre is the mean energy of the middle 80% of its filled states, over all its element's atoms, and its marks are the means around their 10% and 90% points. Its count includes its share of the bonds, so a formally empty shell has one too.", "In our tests against measurement (in arXiv:1505.05245 and arXiv:2007.11150), r²SCAN put the d states of Zn and Cd 1.6 to 3.2 eV too high.", "Energies are from the Fermi level, and states are counted down to −12 eV, or −17 for Y 4d, Zn 3d and Al 3p. A shell may have gaps between its marks, so its centre is a mean and needn't be a level. Weight in a distant band can pull a mark far out, and the centre too.", "Densities of states are of both spins, and are converged to about 5%, except beside narrow peaks and in dips. Those at the Fermi level are averaged over about 0.1 eV, so beside a steep edge they take in its tail.", "The rest of the states lies in shells that aren't named, such as most elements' outer s, or in no orbital, as between the atoms. Most metals' empty p shells aren't projected on, so their neighbours' counts and shares take in part of that weight.", "The d shell of Y is wide enough to take in part of the neighbours' states, so its weight in the filled states and at the Fermi level can be too high.", "These states are calculated without spin–orbit coupling, which would split Au 5d."], "values": {"filled_shells": {"Y 4d": {"electrons_per_atom": 2.1, "centre_eV": -2.58, "lower_mark_eV": -6.5, "upper_mark_eV": -0.3}, "Au 5d": {"electrons_per_atom": 9.6, "centre_eV": -5.4, "lower_mark_eV": -6.9, "upper_mark_eV": -4.0}, "Zn 3d": {"electrons_per_atom": 10.0, "centre_eV": -8.06, "lower_mark_eV": -8.4, "upper_mark_eV": -6.6}, "Al 3p": {"electrons_per_atom": 2.6, "centre_eV": -3.95, "lower_mark_eV": -7.9, "upper_mark_eV": -0.7}}, "states_at_the_fermi_level_per_eV_per_atom": 0.34, "mean_states_per_eV_per_atom_in_ranges_from_the_fermi_level": {"−1.5 to 0 eV": 0.33, "−0.3 to 0 eV": 0.33, "0 to 0.3 eV": 0.36, "0 to 1.5 eV": 0.31}, "shares_at_the_fermi_level_percent": {"Al 3p": 31, "Y 4d": 27, "Au 5d": 12, "the rest": 30}, "states_at_the_fermi_level_per_eV_per_atom_of_its_element": {"Y 4d": 0.72, "Au 5d": 0.08, "Zn 3d": 0.007, "Al 3p": 0.42}}, "structure": {"cell": {"a": 4.386, "c": 26.211}, "sites": [["Y", "3a", 0, 0, 0], ["Au", "6c", 0, 0, 0.1315], ["Au", "6c", 0, 0, 0.3967], ["Zn", "3b", 0, 0, 0.5], ["Al", "6c", 0, 0, 0.2424]], "relaxed_in": "r²SCAN", "starting_structure": "a calculated one from the Alexandria database"}, "ground_state": {"method": "r²SCAN", "program": "our DFT code", "energy_above_hull_meV_per_atom": 58, "magnetic_order": "none"}, "notes_on_the_results": {"notes": ["Within 1.5 eV of the Fermi level the density of states, per eV and atom and averaged over about 0.1 eV, is highest (0.40) at +0.45 eV. Within 1.5 eV of the Fermi level it is lowest (0.22) at +1.25 eV."]}, "run_times": {"this_property": ["Our DFT code, r²SCAN single point with density of states (8 atoms, 10×10×10 k-mesh, 18×18×18 k-mesh for the density of states): 34 s on 16 vCPUs (AMD EPYC)."]}}